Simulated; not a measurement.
{"formula": "NaTl2In3Cl6", "space_group": "C2/m", "property": "orbital make-up of the electronic states", "method": {"name": "r²SCAN+rVV10, with Löwdin's projections of the states", "program": "our DFT code", "known_error": "In our tests on 61 crystals, our DFT code and VASP agreed within 0.05 eV on a centre and 1 point on a share nine times in ten, but another choice of orbitals often changes a share by 10 to 60% of itself, and typically moves a centre by 0.1 eV, or by 0.3 for an early metal's d and 0.7 for a metal's p."}, "notes": ["Our DFT code projects the states on free atoms' orbitals, made orthogonal by Löwdin's method, and our own script averages over energy, so counts and shares are approximate.", "A shell's centre is the mean energy of the middle 80% of its filled states, over all its element's atoms, and its marks are the means around their 10% and 90% points. Its count includes its share of the bonds, so a formally empty shell has one too.", "Energies are from the valence-band top, and states are counted down to −17 eV. A shell may have gaps between its marks, so its centre is a mean and needn't be a level. Weight in a distant band can pull a mark far out, and the centre too.", "The shares of the highest filled and the lowest empty state are means over any states that are degenerate with them. Those within 0.3 eV can differ, since a flatter band nearby can outweigh that state.", "The rest of the states lies in shells that aren't named, such as most elements' outer s, or in no orbital, as between the atoms. Most metals' empty p shells aren't projected on, so their neighbours' counts and shares take in part of that weight.", "These states are calculated without spin–orbit coupling, which would split In 5p and Tl 6p.", "The remaining notes are on the crystal's structure and ground state.", "Without spin–orbit coupling, the gap in r²SCAN+rVV10 of a halide of Tl or Pb is typically about 10% too narrow."], "values": {"filled_shells": {"Tl 6s": {"electrons_per_atom": 1.9, "centre_eV": -4.25, "lower_mark_eV": -6.0, "upper_mark_eV": -1.4}, "Tl 6p": {"electrons_per_atom": 0.9, "centre_eV": null, "lower_mark_eV": null, "upper_mark_eV": -1.8}, "In 5s": {"electrons_per_atom": 1.8, "centre_eV": -2.65, "lower_mark_eV": -5.2, "upper_mark_eV": -0.3}, "In 5p": {"electrons_per_atom": 0.9, "centre_eV": null, "lower_mark_eV": null, "upper_mark_eV": -1.3}, "Cl 3p": {"electrons_per_atom": 5.5, "centre_eV": -2.99, "lower_mark_eV": -4.6, "upper_mark_eV": -1.5}}, "shares_within_0.3_eV_of_the_valence_band_top_percent": {"In 5s": 53, "Cl 3p": 38, "In 5p": 3, "Tl 6s": 3, "Tl 6p": 1, "the rest": 2}, "shares_within_0.3_eV_of_the_conduction_band_bottom_percent": {"In 5p": 42, "Tl 6p": 38, "Cl 3p": 7, "In 5s": 1, "the rest": 11}, "shares_of_the_highest_filled_state_percent": {"In 5s": 49, "Cl 3p": 38, "Tl 6s": 8, "In 5p": 3, "the rest": 2}, "shares_of_the_lowest_empty_state_percent": {"In 5p": 43, "Tl 6p": 39, "Cl 3p": 6, "the rest": 12}}, "structure": {"cell": {"a": 7.983, "b": 11.653, "c": 7.527, "beta": 103.17}, "sites": [["Na", "2a", 0, 0, 0], ["Tl", "4g", 0, 0.3499, 0], ["In", "2d", 0, 0.5, 0.5], ["In", "4h", 0, 0.1911, 0.5], ["Cl", "4i", 0.1919, 0, 0.6978], ["Cl", "8j", 0.2034, 0.1574, 0.2079]], "relaxed_in": "r²SCAN+rVV10", "starting_structure": "a calculated one from the Alexandria database"}, "ground_state": {"method": "r²SCAN+rVV10", "program": "our DFT code", "energy_above_hull_meV_per_atom": 67, "magnetic_order": "none"}, "notes_on_the_results": {"notes": ["Part of Tl 6p lies far down, among the s bands, which pull its lower mark down to −15.2 eV, and can pull its centre too, which comes out at −5.23 eV, so neither is given as a value.", "Part of In 5p lies far down, among the s bands, which pull its lower mark down to −15.2 eV, and can pull its centre too, which comes out at −4.91 eV, so neither is given as a value."]}, "run_times": {"this_property": ["Our DFT code, r²SCAN+rVV10 single point with density of states (12 atoms, 4×4×4 k-mesh, 648-point k-mesh for the density of states): 38 s on 16 vCPUs (Intel Xeon)."]}}